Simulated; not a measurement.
{"material": "Rh₃Se₈ on BAs(110)", "family": "metallic compounds on III–V and II–VI semiconductors", "design": {"semiconductor": "BAs", "face": "(110)", "contact": "Rh3Se8"}, "name": "Rh₃Se₈ on BAs(110)", "semiconductor": "BAs", "semiconductor_face": "(110)", "contact": "Rh3Se8", "contact_structure": "relaxed from COD 9008145", "contact_space_group": "R-3", "spin": "none, so any magnetic order is left out", "terminating_element": null, "segregated_element": null, "method": "Periodic cells of alternating semiconductor and contact, each with two interfaces and its own orientation of the contact, which takes the strain. The learned potential PET-MAD chose each cell's endings and arrangement. Our DFT code then relaxed all but the semiconductor's middle in r²SCAN (PAW, 480 eV). The potential searched cell 1 twice, on slabs with 6 and with 12 Å of the contact, and the first structure was kept unless the second was over 0.02 J/m² lower by that potential. A barrier joins r²SCAN's Fermi level to the bulk's HSE06 band edges through the electrostatic potential in that middle, with spin–orbit coupling in the valence edge. It and the interface energy are means of the cell's two interfaces. The interface energy is against the bulk semiconductor and the strained contact, whose strain energy is the learned potential's, at the chemical potentials given, which are in the middle of any range that is left free, and against the pure element for any added atoms. That with no reservoir has each cell at the potentials that favour it least, of those that the two crystals allow. A relaxation has settled once its forces are under 0.12 eV/Å and the next step promises under 0.03 eV, or once they are under 0.35 eV/Å and two steps have gained under 0.03 eV.", "check_against_measurements": {"summary": "This method failed its comparison with measurements on such contacts. Against 47 published barriers of cleanly laid contacts on III–V crystals, nearly all pure metals and two on an antimony-covered face, it was 0.30 eV off (root mean square), and 0.19 eV too low on average. The difference between two contacts on one crystal was 0.22 eV off, which is worse than the 0.17 eV of predicting none, though the difference between two semiconductors under one metal did beat that. These compounds, the ordered alloys and interface energies are unchecked. So these values are this method's, and aren't known to be a real contact's.", "properties": {}}, "notes": ["arsenic's chemical potential is against its layers as r²SCAN relaxed them, which lie much further apart than in grey arsenic", "every interface is clean and at 0 K; the search lets the outer 3 to 4 Å of each crystal mix, which for a reactive metal can take up most or all of the contact, as that may be only 11 Å thick", "the search is short and can miss the lowest arrangement, and the barriers have no image lowering or band bending", "the k-mesh is shifted to leave out the zone's centre, so states at a band's very edge aren't sampled; a negative barrier means that the Fermi level lies in the band, and its size is rough", "VASP supplied the band edges' small steps from the k-mesh to the true extrema, and the spin–orbit shift"], "caution": "Some of these results are doubtful; see the notes after them.", "electron_barrier_eV": 1.24, "hole_barrier_eV": 0.52, "hse06_band_gap_eV": 1.76, "interface_energy_J_per_m2": 1.14, "interface_energy_with_no_reservoir_J_per_m2": 1.25, "values_are": "means over the cells", "cells_without_a_result": 0, "barrier_standard_error_eV": 0.07, "barrier_standard_error_is": "from the 0.14 eV by which such a contact's cells usually scatter", "chemical_potentials_against_the_elements_eV": {"B": -0.1, "As": -0.1, "Rh": -0.84, "Se": -0.31}, "cells": [{"contact_face": "(01-12)", "contact_strains_percent": [-2.6, -3.2], "area_angstrom2": 48.6, "formula": "As39B36Rh11Se27", "electron_barrier_eV": 1.32, "hole_barrier_eV": 0.44, "interface_energy_J_per_m2": 0.99, "k_mesh": [4, 4, 1], "largest_force_eV_per_angstrom": 0.067, "relaxation_settled": true, "thickest_mixed_layer_angstrom": 0.0, "contact_atoms": 38, "contact_atoms_over_3.6_angstrom_from_the_semiconductors": 25, "structure_from_the_learned_potential": {"lattice_angstrom": [[-3.384, 4.786, 0.0], [-6.769, -4.786, 0.0], [0.205, -2.298, 36.921]], "species": ["Se", "Se", "Se", "Rh", "Se", "Se", "Se", "Rh", "Se", "Rh", "As", "As", "B", "As", "As", "As", "B", "B", "As", "B", "B", "As", "B", "As", "B", "As", "B", "As", "B", "As", "B", "As", "B", "As", "B", "As", "B", "As", "B", "As", "B", "As", "B", "As", "B", "As", "B", "As", "B", "As", "B", "As", "B", "As", "B", "As", "B", "As", "B", "As", "B", "As", "B", "As", "B", "As", "As", "B", "As", "B", "As", "B", "B", "As", "B", "As", "B", "As", "As", "B", "B", "As", "As", "B", "As", "Rh", "Se", "Se", "Se", "Rh", "Se", "Se", "Se", "Se", "Rh", "Se", "Se", "Se", "Rh", "Rh", "Se", "Se", "Se", "Se", "Rh", "Se", "Se", "Se", "Se", "Rh", "Rh", "Se", "Se"], "cartesian_positions_angstrom": [[-1.362, -0.315, -13.206], [-5.417, -3.216, -12.259], [-4.663, -1.019, -12.271], [-3.415, 2.672, -12.144], [-2.182, 0.844, -11.136], [-5.417, 2.386, -10.43], [-7.092, -0.938, -10.193], [-6.704, -3.399, -10.094], [-2.745, 3.806, -10.078], [-3.159, -0.482, -9.059], [-4.746, -3.011, -8.662], [-4.937, 1.043, -8.476], [-6.806, 0.124, -8.464], [-1.319, 0.838, -8.205], [-6.795, -1.129, -6.791], [-3.444, 3.629, -6.782], [-8.429, -2.396, -6.788], [-5.031, 2.324, -6.771], [-3.335, -1.262, -6.751], [-5.098, -2.336, -6.76], [-3.353, -0.002, -5.082], [-8.482, 1.206, -5.098], [-3.394, 4.776, -5.064], [-5.056, 1.165, -5.076], [-6.783, 0.011, -5.077], [-1.696, 1.222, -5.063], [-8.461, -2.393, -3.384], [-3.384, -1.197, -3.384], [-5.077, -2.393, -3.384], [-3.384, 3.59, -3.384], [-5.077, 2.393, -3.384], [-6.769, -1.197, -3.384], [-6.769, 0.0, -1.692], [-1.692, 1.197, -1.692], [-3.384, 0.0, -1.692], [-8.461, 1.197, -1.692], [-10.154, 0.0, -1.692], [-5.077, 1.197, -1.692], [-5.077, 2.393, 0.0], [-6.769, -1.197, 0.0], [-8.461, -2.393, 0.0], [-3.384, -1.197, 0.0], [-5.077, -2.393, 0.0], [-3.384, 3.59, 0.0], [-10.154, 0.0, 1.692], [-5.077, 1.197, 1.692], [-6.769, 0.0, 1.692], [-1.692, 1.197, 1.692], [-3.384, 0.0, 1.692], [-8.461, 1.197, 1.692], [-5.077, -2.393, 3.384], [-3.384, 3.59, 3.384], [-5.077, 2.393, 3.384], [-6.769, -1.197, 3.384], [-8.461, -2.393, 3.384], [-3.384, -1.197, 3.384], [-3.391, -0.0, 5.08], [-8.459, 1.192, 5.083], [-10.156, -0.0, 5.081], [-5.079, 1.203, 5.078], [-6.765, -0.005, 5.072], [-1.696, 1.196, 5.066], [-8.468, -2.392, 6.742], [-6.761, -1.209, 6.754], [-5.084, 2.402, 6.769], [-3.399, -1.194, 6.78], [-3.386, 3.597, 6.781], [-5.071, -2.412, 6.788], [-1.714, 1.189, 8.411], [-6.747, -0.036, 8.452], [-5.094, 1.223, 8.464], [-3.416, 0.013, 8.473], [-6.775, -4.766, 8.48], [-8.434, 1.165, 8.493], [-1.73, 2.416, 10.033], [-6.748, -1.308, 10.086], [-5.099, 2.474, 10.137], [-3.388, 3.647, 10.199], [-3.419, -1.158, 10.203], [-5.04, -2.457, 10.216], [-6.679, -0.106, 11.675], [-1.792, 1.272, 11.692], [-5.183, 1.269, 11.772], [-3.481, 0.116, 11.89], [-8.283, 1.145, 11.987], [-3.495, 4.64, 12.486], [-2.084, 2.904, 13.382], [-6.369, -0.91, 13.557], [-3.667, -0.806, 13.746], [-6.523, 1.611, 13.87], [-0.76, 0.796, 14.829], [-4.454, 2.137, 15.086], [-9.12, -0.448, 16.014], [-7.869, 1.582, 16.021], [-3.149, 0.331, 16.027], [-5.316, 3.268, 17.097], [-5.301, -0.287, 17.186], [-7.141, -3.164, 18.259], [-3.257, 3.973, 18.252], [-6.612, 1.549, 18.232], [-2.721, 1.527, 18.173], [-4.517, -1.354, 19.191], [-7.914, -0.206, 19.368], [-5.294, 1.612, 20.375], [-6.617, -2.027, 20.411], [-4.551, 3.848, 20.39], [-8.705, 0.931, 21.422], [-1.956, 2.054, 21.565], [-3.744, -0.799, 22.599], [-6.601, 1.56, 22.51], [-3.234, 3.92, 22.554], [-6.098, -0.863, 22.574], [-1.143, 0.991, 23.544]]}, "structure_relaxed_in_r2scan": {"lattice_angstrom": [[-3.384, 4.786, 0.0], [-6.769, -4.786, 0.0], [0.242, -2.338, 36.931]], "species": ["Se", "Se", "Se", "Rh", "Se", "Se", "Se", "Rh", "Se", "Rh", "As", "As", "B", "As", "As", "As", "B", "B", "As", "B", "B", "As", "B", "As", "B", "As", "B", "As", "B", "As", "B", "As", "B", "As", "B", "As", "B", "As", "B", "As", "B", "As", "B", "As", "B", "As", "B", "As", "B", "As", "B", "As", "B", "As", "B", "As", "B", "As", "B", "As", "B", "As", "B", "As", "B", "As", "As", "B", "As", "B", "As", "B", "B", "As", "B", "As", "B", "As", "As", "B", "B", "As", "As", "B", "As", "Rh", "Se", "Se", "Se", "Rh", "Se", "Se", "Se", "Se", "Rh", "Se", "Se", "Se", "Rh", "Rh", "Se", "Se", "Se", "Se", "Rh", "Se", "Se", "Se", "Se", "Rh", "Rh", "Se", "Se"], "cartesian_positions_angstrom": [[-1.394, -0.29, -13.173], [-5.422, -3.227, -12.288], [-4.709, -1.015, -12.31], [-3.432, 2.684, -12.126], [-2.206, 0.864, -11.124], [-5.424, 2.386, -10.443], [-7.097, -0.94, -10.194], [-6.719, -3.389, -10.108], [-2.762, 3.838, -10.064], [-3.163, -0.463, -9.009], [-4.734, -2.977, -8.695], [-4.948, 1.032, -8.474], [-6.822, 0.119, -8.458], [-1.317, 0.882, -8.212], [-6.79, -1.134, -6.776], [-3.431, 3.617, -6.789], [-8.423, -2.401, -6.79], [-5.027, 2.32, -6.779], [-3.34, -1.272, -6.742], [-5.094, -2.34, -6.756], [-3.349, -0.005, -5.082], [-8.485, 1.204, -5.091], [-3.392, 4.776, -5.061], [-5.058, 1.164, -5.068], [-6.784, 0.013, -5.069], [-1.686, 1.21, -5.049], [-8.461, -2.393, -3.384], [-3.384, -1.197, -3.384], [-5.077, -2.393, -3.384], [-3.384, 3.59, -3.384], [-5.077, 2.393, -3.384], [-6.769, -1.197, -3.384], [-6.769, 0.0, -1.692], [-1.692, 1.197, -1.692], [-3.384, 0.0, -1.692], [-8.461, 1.197, -1.692], [-10.154, 0.0, -1.692], [-5.077, 1.197, -1.692], [-5.077, 2.393, 0.0], [-6.769, -1.197, 0.0], [-8.461, -2.393, 0.0], [-3.384, -1.197, 0.0], [-5.077, -2.393, 0.0], [-3.384, 3.59, 0.0], [-10.154, 0.0, 1.692], [-5.077, 1.197, 1.692], [-6.769, 0.0, 1.692], [-1.692, 1.197, 1.692], [-3.384, 0.0, 1.692], [-8.461, 1.197, 1.692], [-5.077, -2.393, 3.384], [-3.384, 3.59, 3.384], [-5.077, 2.393, 3.384], [-6.769, -1.197, 3.384], [-8.461, -2.393, 3.384], [-3.384, -1.197, 3.384], [-3.389, 0.003, 5.078], [-8.458, 1.193, 5.081], [-10.154, 0.001, 5.078], [-5.08, 1.204, 5.076], [-6.764, -0.004, 5.07], [-1.696, 1.199, 5.065], [-8.465, -2.389, 6.74], [-6.759, -1.206, 6.751], [-5.082, 2.406, 6.766], [-3.397, -1.19, 6.776], [-3.385, 3.598, 6.777], [-5.068, -2.407, 6.78], [-1.707, 1.193, 8.403], [-6.749, -0.031, 8.441], [-5.093, 1.225, 8.46], [-3.409, 0.022, 8.467], [-6.771, -4.767, 8.475], [-8.435, 1.172, 8.484], [-1.727, 2.418, 10.03], [-6.745, -1.292, 10.082], [-5.094, 2.481, 10.134], [-3.383, 3.651, 10.19], [-3.413, -1.151, 10.19], [-5.039, -2.444, 10.196], [-6.693, -0.066, 11.661], [-1.781, 1.279, 11.687], [-5.177, 1.282, 11.778], [-3.466, 0.124, 11.887], [-8.301, 1.179, 11.973], [-3.485, 4.652, 12.44], [-2.094, 2.922, 13.353], [-6.393, -0.908, 13.543], [-3.668, -0.826, 13.735], [-6.522, 1.597, 13.86], [-0.778, 0.782, 14.845], [-4.432, 2.138, 15.073], [-9.124, -0.461, 16.029], [-7.872, 1.581, 16.018], [-3.138, 0.344, 16.024], [-5.322, 3.255, 17.066], [-5.314, -0.309, 17.198], [-7.144, -3.199, 18.262], [-3.25, 3.97, 18.255], [-6.62, 1.542, 18.221], [-2.726, 1.543, 18.173], [-4.54, -1.367, 19.179], [-7.912, -0.212, 19.383], [-5.306, 1.609, 20.355], [-6.624, -2.042, 20.406], [-4.532, 3.842, 20.405], [-8.706, 0.916, 21.422], [-1.939, 2.037, 21.585], [-3.733, -0.833, 22.607], [-6.59, 1.53, 22.507], [-3.224, 3.889, 22.568], [-6.088, -0.86, 22.561], [-1.144, 0.96, 23.549]]}}, {"contact_face": "(11-20)", "contact_strains_percent": [-1.5, -3.2], "area_angstrom2": 48.6, "formula": "As36B34Rh11Se26", "electron_barrier_eV": 1.13, "hole_barrier_eV": 0.63, "interface_energy_J_per_m2": 1.1, "rough_electron_barriers_at_the_semiconductors_upper_and_lower_faces_from_the_field_in_its_middle_eV": [1.02, 1.24], "k_mesh": [4, 4, 1], "largest_force_eV_per_angstrom": 0.068, "relaxation_settled": true, "thickest_mixed_layer_angstrom": 0.0, "contact_atoms": 37, "contact_atoms_over_3.6_angstrom_from_the_semiconductors": 25, "structure_from_the_learned_potential": {"lattice_angstrom": [[3.384, 4.786, 0.0], [-6.769, 4.786, 0.0], [1.495, -0.618, 35.036]], "species": ["Se", "Rh", "Se", "Se", "Se", "Rh", "Se", "Se", "Se", "Rh", "B", "As", "As", "As", "B", "As", "As", "B", "B", "B", "As", "B", "As", "B", "As", "B", "As", "B", "As", "B", "As", "B", "As", "B", "As", "B", "As", "B", "As", "B", "As", "B", "As", "B", "As", "B", "As", "B", "As", "B", "As", "B", "As", "B", "As", "B", "As", "B", "As", "B", "As", "B", "As", "B", "As", "B", "B", "As", "As", "As", "As", "B", "B", "As", "B", "As", "B", "As", "B", "As", "Rh", "Se", "Rh", "Se", "Se", "Se", "Se", "Se", "Rh", "Se", "Se", "Se", "Rh", "Rh", "Se", "Se", "Se", "Se", "Rh", "Se", "Se", "Se", "Se", "Rh", "Rh", "Se", "Se"], "cartesian_positions_angstrom": [[-5.342, 4.714, -13.259], [0.013, 5.27, -12.389], [-2.087, 4.056, -12.398], [-1.282, 1.764, -12.373], [-4.468, 5.982, -11.379], [0.09, 1.598, -10.319], [-1.185, 7.497, -10.269], [0.442, 3.99, -10.25], [-3.693, 8.687, -10.128], [-3.469, 4.624, -9.182], [0.091, 4.908, -8.458], [-1.664, 6.003, -8.458], [-1.615, 1.323, -8.411], [-5.26, 5.919, -8.37], [3.256, 4.707, -8.247], [-3.382, 3.62, -6.871], [0.03, 3.644, -6.78], [-1.674, 7.176, -6.756], [1.662, 2.37, -6.731], [-1.663, 2.477, -6.751], [-3.405, 8.278, -6.679], [-3.386, 4.79, -5.118], [-1.681, 5.978, -5.078], [-0.014, -0.018, -5.059], [-5.094, 5.958, -5.06], [0.021, 4.808, -5.073], [-1.681, 1.227, -5.08], [-1.692, 7.18, -3.384], [-3.384, 3.59, -3.384], [-5.077, 7.18, -3.384], [-3.384, 8.376, -3.384], [-1.692, 2.393, -3.384], [0.0, 3.59, -3.384], [-3.384, 4.786, -1.692], [-1.692, 5.983, -1.692], [-6.769, 4.786, -1.692], [-5.077, 5.983, -1.692], [0.0, 4.786, -1.692], [-1.692, 1.197, -1.692], [-1.692, 7.18, 0.0], [-3.384, 3.59, 0.0], [1.692, 2.393, 0.0], [-3.384, 8.376, 0.0], [-1.692, 2.393, 0.0], [0.0, 3.59, 0.0], [-3.384, 4.786, 1.692], [-1.692, 5.983, 1.692], [0.0, 0.0, 1.692], [-5.077, 5.983, 1.692], [0.0, 4.786, 1.692], [1.692, 5.983, 1.692], [-1.692, 7.18, 3.384], [-3.384, 3.59, 3.384], [-5.077, 7.18, 3.384], [-3.384, 8.376, 3.384], [-1.692, 2.393, 3.384], [0.0, 3.59, 3.384], [-3.382, 4.783, 5.084], [-1.692, 5.987, 5.072], [-0.001, -0.002, 5.084], [-5.078, 5.981, 5.074], [-0.005, 4.794, 5.065], [-1.696, 1.195, 5.072], [1.676, 2.416, 6.742], [0.0, 3.599, 6.748], [-1.683, 7.176, 6.768], [-1.697, 2.368, 6.768], [-3.388, 8.362, 6.779], [-3.386, 3.592, 6.788], [-5.092, 6.046, 8.428], [-1.683, 5.972, 8.445], [-3.408, 4.86, 8.439], [-6.762, 4.782, 8.448], [-1.659, 1.205, 8.497], [-0.086, 4.683, 8.517], [-0.509, 3.12, 9.963], [-1.599, 7.116, 10.108], [-3.653, 3.94, 10.248], [1.138, 1.981, 10.314], [-2.994, 8.621, 10.318], [-5.163, 5.29, 11.733], [-1.456, 6.049, 11.863], [-1.934, 3.587, 11.868], [-4.586, 7.695, 11.865], [0.957, 5.964, 11.892], [-3.923, 3.862, 13.337], [0.285, 1.056, 13.936], [-0.545, 3.391, 13.981], [1.484, 4.72, 13.98], [-3.098, 5.255, 15.044], [0.229, 6.394, 15.26], [2.058, 3.477, 16.059], [-1.807, 3.451, 16.214], [-5.221, 5.85, 16.174], [-2.339, 8.222, 16.195], [-0.463, 5.256, 17.25], [-0.536, 1.659, 17.374], [-3.95, 5.808, 18.344], [-1.837, 7.051, 18.354], [-3.102, 3.507, 18.356], [0.274, 2.821, 19.314], [-3.164, 8.814, 19.538], [-1.341, 5.896, 20.509], [-5.206, 5.843, 20.533], [-1.814, 3.462, 20.496], [1.027, 5.841, 20.573], [-3.908, 7.694, 21.526]]}, "structure_relaxed_in_r2scan": {"lattice_angstrom": [[3.384, 4.786, 0.0], [-6.769, 4.786, 0.0], [1.495, -0.614, 35.056]], "species": ["Se", "Rh", "Se", "Se", "Se", "Rh", "Se", "Se", "Se", "Rh", "B", "As", "As", "As", "B", "As", "As", "B", "B", "B", "As", "B", "As", "B", "As", "B", "As", "B", "As", "B", "As", "B", "As", "B", "As", "B", "As", "B", "As", "B", "As", "B", "As", "B", "As", "B", "As", "B", "As", "B", "As", "B", "As", "B", "As", "B", "As", "B", "As", "B", "As", "B", "As", "B", "As", "B", "B", "As", "As", "As", "As", "B", "B", "As", "B", "As", "B", "As", "B", "As", "Rh", "Se", "Rh", "Se", "Se", "Se", "Se", "Se", "Rh", "Se", "Se", "Se", "Rh", "Rh", "Se", "Se", "Se", "Se", "Rh", "Se", "Se", "Se", "Se", "Rh", "Rh", "Se", "Se"], "cartesian_positions_angstrom": [[-5.352, 4.707, -13.258], [-0.002, 5.271, -12.388], [-2.088, 4.07, -12.378], [-1.309, 1.765, -12.368], [-4.48, 6.025, -11.417], [0.088, 1.616, -10.321], [-1.166, 7.509, -10.255], [0.441, 3.993, -10.252], [-3.655, 8.694, -10.111], [-3.463, 4.626, -9.128], [0.084, 4.91, -8.46], [-1.669, 6.008, -8.465], [-1.605, 1.335, -8.428], [-5.258, 5.94, -8.377], [3.276, 4.721, -8.216], [-3.385, 3.618, -6.859], [0.024, 3.649, -6.772], [-1.675, 7.171, -6.757], [1.652, 2.368, -6.718], [-1.666, 2.478, -6.746], [-3.412, 8.276, -6.67], [-3.387, 4.786, -5.115], [-1.682, 5.975, -5.073], [-0.014, -0.024, -5.05], [-5.097, 5.955, -5.06], [0.017, 4.81, -5.068], [-1.68, 1.222, -5.079], [-1.692, 7.18, -3.384], [-3.384, 3.59, -3.384], [-5.077, 7.18, -3.384], [-3.384, 8.376, -3.384], [-1.692, 2.393, -3.384], [0.0, 3.59, -3.384], [-3.384, 4.786, -1.692], [-1.692, 5.983, -1.692], [-6.769, 4.786, -1.692], [-5.077, 5.983, -1.692], [0.0, 4.786, -1.692], [-1.692, 1.197, -1.692], [-1.692, 7.18, 0.0], [-3.384, 3.59, 0.0], [1.692, 2.393, 0.0], [-3.384, 8.376, 0.0], [-1.692, 2.393, 0.0], [0.0, 3.59, 0.0], [-3.384, 4.786, 1.692], [-1.692, 5.983, 1.692], [0.0, 0.0, 1.692], [-5.077, 5.983, 1.692], [0.0, 4.786, 1.692], [1.692, 5.983, 1.692], [-1.692, 7.18, 3.384], [-3.384, 3.59, 3.384], [-5.077, 7.18, 3.384], [-3.384, 8.376, 3.384], [-1.692, 2.393, 3.384], [0.0, 3.59, 3.384], [-3.386, 4.784, 5.079], [-1.696, 5.988, 5.068], [0.001, 0.001, 5.081], [-5.077, 5.987, 5.076], [-0.01, 4.794, 5.065], [-1.695, 1.195, 5.075], [1.68, 2.428, 6.74], [-0.01, 3.595, 6.742], [-1.687, 7.174, 6.759], [-1.698, 2.375, 6.768], [-3.381, 8.375, 6.775], [-3.387, 3.59, 6.779], [-5.075, 6.067, 8.444], [-1.685, 5.97, 8.435], [-3.413, 4.851, 8.427], [-6.746, 4.799, 8.447], [-1.653, 1.212, 8.514], [-0.065, 4.698, 8.518], [-0.465, 3.176, 10.001], [-1.619, 7.119, 10.098], [-3.667, 3.93, 10.242], [1.168, 2.024, 10.362], [-2.998, 8.655, 10.321], [-5.151, 5.292, 11.728], [-1.476, 6.04, 11.845], [-1.951, 3.586, 11.861], [-4.516, 7.678, 11.945], [0.961, 5.975, 11.845], [-3.931, 3.845, 13.344], [0.284, 1.026, 13.889], [-0.548, 3.352, 13.949], [1.503, 4.655, 13.866], [-3.093, 5.25, 15.044], [0.261, 6.369, 15.26], [2.066, 3.448, 15.984], [-1.8, 3.446, 16.217], [-5.216, 5.829, 16.15], [-2.33, 8.201, 16.205], [-0.452, 5.229, 17.22], [-0.527, 1.641, 17.371], [-3.966, 5.802, 18.345], [-1.831, 7.038, 18.358], [-3.102, 3.51, 18.368], [0.265, 2.808, 19.33], [-3.167, 8.791, 19.542], [-1.34, 5.895, 20.495], [-5.228, 5.812, 20.547], [-1.824, 3.466, 20.526], [1.026, 5.843, 20.602], [-3.908, 7.669, 21.495]]}}, {"contact_face": "(11-20)", "contact_strains_percent": [-1.5, -3.2], "area_angstrom2": 48.6, "formula": "As33B33Rh8Se22", "electron_barrier_eV": 1.33, "hole_barrier_eV": 0.43, "interface_energy_J_per_m2": 1.14, "rough_electron_barriers_at_the_semiconductors_upper_and_lower_faces_from_the_field_in_its_middle_eV": [1.4, 1.27], "k_mesh": [4, 4, 1], "largest_force_eV_per_angstrom": 0.097, "relaxation_settled": true, "thickest_mixed_layer_angstrom": 0.0, "contact_atoms": 30, "contact_atoms_over_3.6_angstrom_from_the_semiconductors": 18, "structure_from_the_learned_potential": {"lattice_angstrom": [[-3.384, 4.786, 0.0], [-6.769, -4.786, 0.0], [3.617, 2.017, 30.788]], "species": ["Se", "Se", "Rh", "Se", "Rh", "Se", "Se", "Se", "As", "As", "B", "B", "As", "B", "B", "As", "B", "As", "B", "As", "B", "As", "B", "As", "B", "As", "B", "As", "B", "As", "B", "As", "B", "As", "B", "As", "B", "As", "B", "As", "B", "As", "B", "As", "B", "As", "B", "As", "B", "As", "B", "As", "B", "As", "B", "As", "B", "As", "B", "As", "B", "As", "B", "As", "As", "B", "As", "B", "As", "B", "B", "As", "B", "As", "Se", "Se", "Se", "Rh", "Se", "Rh", "Se", "Se", "Se", "Rh", "Se", "Se", "Se", "Se", "Rh", "Rh", "Se", "Se", "Se", "Se", "Rh", "Se"], "cartesian_positions_angstrom": [[-7.272, -2.737, -12.205], [-7.291, 0.761, -11.942], [-1.928, 0.462, -11.016], [-3.995, 1.698, -10.963], [-5.132, -2.232, -10.893], [-3.291, 4.01, -10.47], [-6.885, -0.827, -10.131], [-3.173, -1.297, -9.837], [-5.132, -3.478, -8.559], [-1.703, 1.09, -8.506], [-3.374, 4.754, -8.478], [-6.771, 0.182, -8.421], [-5.02, 1.178, -8.312], [-3.396, -0.06, -8.274], [-8.448, -2.384, -6.849], [-6.785, -1.152, -6.804], [-5.112, -2.364, -6.793], [-3.349, 3.579, -6.796], [-5.048, 2.417, -6.715], [-3.393, -1.236, -6.658], [-3.378, -0.001, -5.038], [-8.481, 1.206, -5.095], [-3.374, 4.777, -5.094], [-5.066, 1.189, -5.055], [-6.782, 0.012, -5.083], [-1.679, 1.196, -5.112], [-8.461, -2.393, -3.384], [-3.384, -1.197, -3.384], [-5.077, -2.393, -3.384], [-3.384, 3.59, -3.384], [-5.077, 2.393, -3.384], [-6.769, -1.197, -3.384], [-6.769, 0.0, -1.692], [-1.692, 1.197, -1.692], [-3.384, 0.0, -1.692], [-8.461, 1.197, -1.692], [-10.154, 0.0, -1.692], [-5.077, 1.197, -1.692], [-5.077, 2.393, 0.0], [-6.769, -1.197, 0.0], [-8.461, -2.393, 0.0], [-3.384, -1.197, 0.0], [-5.077, -2.393, 0.0], [-3.384, 3.59, 0.0], [-10.154, 0.0, 1.692], [-5.077, 1.197, 1.692], [-6.769, 0.0, 1.692], [-1.692, 1.197, 1.692], [-3.384, 0.0, 1.692], [-8.461, 1.197, 1.692], [-5.077, -2.393, 3.384], [-3.384, 3.59, 3.384], [-5.077, 2.393, 3.384], [-6.769, -1.197, 3.384], [-8.461, -2.393, 3.384], [-3.384, -1.197, 3.384], [-3.398, 0.002, 5.072], [-8.463, 1.203, 5.113], [-10.142, 0.003, 5.053], [-5.088, 1.196, 5.05], [-6.772, -0.007, 5.094], [-1.683, 1.192, 5.092], [-5.091, 2.444, 6.677], [-3.362, 3.579, 6.702], [-3.414, -1.196, 6.762], [-8.447, -2.4, 6.803], [-6.763, -1.19, 6.816], [-5.092, -2.414, 6.867], [-5.06, 1.28, 8.318], [-3.389, 0.079, 8.353], [-3.436, 4.69, 8.411], [-1.661, 1.189, 8.523], [-6.78, 0.018, 8.515], [-5.125, -3.617, 8.638], [-3.757, 3.236, 9.844], [-3.668, -0.599, 10.224], [-6.93, -1.054, 10.324], [-4.988, -2.486, 10.966], [-6.245, 1.105, 11.252], [-1.62, -0.015, 11.323], [-6.226, -4.195, 12.237], [-2.827, 1.806, 12.345], [-4.575, -1.315, 13.291], [-4.982, 1.101, 13.384], [-2.076, -1.268, 13.35], [-7.098, -3.111, 14.253], [-7.13, 0.416, 14.505], [-3.712, 1.173, 15.512], [-1.593, -0.1, 15.495], [-5.02, -2.487, 15.463], [-2.871, 3.396, 15.542], [-6.284, -0.611, 16.486], [-2.889, -1.891, 16.655], [-1.127, 1.072, 17.687], [-8.385, -1.26, 17.714], [-5.463, -3.608, 17.652]]}, "structure_relaxed_in_r2scan": {"lattice_angstrom": [[-3.384, 4.786, 0.0], [-6.769, -4.786, 0.0], [3.618, 2.035, 30.834]], "species": ["Se", "Se", "Rh", "Se", "Rh", "Se", "Se", "Se", "As", "As", "B", "B", "As", "B", "B", "As", "B", "As", "B", "As", "B", "As", "B", "As", "B", "As", "B", "As", "B", "As", "B", "As", "B", "As", "B", "As", "B", "As", "B", "As", "B", "As", "B", "As", "B", "As", "B", "As", "B", "As", "B", "As", "B", "As", "B", "As", "B", "As", "B", "As", "B", "As", "B", "As", "As", "B", "As", "B", "As", "B", "B", "As", "B", "As", "Se", "Se", "Se", "Rh", "Se", "Rh", "Se", "Se", "Se", "Rh", "Se", "Se", "Se", "Se", "Rh", "Rh", "Se", "Se", "Se", "Se", "Rh", "Se"], "cartesian_positions_angstrom": [[-7.265, -2.762, -12.23], [-7.264, 0.755, -11.938], [-1.942, 0.456, -11.068], [-4.007, 1.692, -11.012], [-5.115, -2.254, -10.884], [-3.293, 4.036, -10.503], [-6.885, -0.879, -10.096], [-3.158, -1.295, -9.845], [-5.127, -3.49, -8.557], [-1.707, 1.101, -8.528], [-3.38, 4.766, -8.479], [-6.766, 0.167, -8.407], [-5.025, 1.198, -8.337], [-3.403, -0.053, -8.273], [-8.455, -2.394, -6.828], [-6.791, -1.163, -6.784], [-5.114, -2.37, -6.788], [-3.36, 3.58, -6.789], [-5.054, 2.404, -6.709], [-3.393, -1.239, -6.658], [-3.382, -0.002, -5.038], [-8.482, 1.202, -5.09], [-3.375, 4.777, -5.091], [-5.067, 1.189, -5.051], [-6.78, 0.013, -5.078], [-1.684, 1.194, -5.104], [-8.461, -2.393, -3.384], [-3.384, -1.197, -3.384], [-5.077, -2.393, -3.384], [-3.384, 3.59, -3.384], [-5.077, 2.393, -3.384], [-6.769, -1.197, -3.384], [-6.769, 0.0, -1.692], [-1.692, 1.197, -1.692], [-3.384, 0.0, -1.692], [-8.461, 1.197, -1.692], [-10.154, 0.0, -1.692], [-5.077, 1.197, -1.692], [-5.077, 2.393, 0.0], [-6.769, -1.197, 0.0], [-8.461, -2.393, 0.0], [-3.384, -1.197, 0.0], [-5.077, -2.393, 0.0], [-3.384, 3.59, 0.0], [-10.154, 0.0, 1.692], [-5.077, 1.197, 1.692], [-6.769, 0.0, 1.692], [-1.692, 1.197, 1.692], [-3.384, 0.0, 1.692], [-8.461, 1.197, 1.692], [-5.077, -2.393, 3.384], [-3.384, 3.59, 3.384], [-5.077, 2.393, 3.384], [-6.769, -1.197, 3.384], [-8.461, -2.393, 3.384], [-3.384, -1.197, 3.384], [-3.4, 0.007, 5.065], [-8.466, 1.2, 5.107], [-10.145, 0.007, 5.044], [-5.092, 1.197, 5.05], [-6.772, -0.003, 5.093], [-1.687, 1.194, 5.088], [-5.093, 2.455, 6.681], [-3.367, 3.59, 6.689], [-3.422, -1.185, 6.742], [-8.457, -2.404, 6.796], [-6.773, -1.197, 6.804], [-5.097, -2.411, 6.853], [-5.053, 1.312, 8.348], [-3.403, 0.091, 8.345], [-3.432, 4.704, 8.402], [-1.669, 1.179, 8.531], [-6.779, 0.028, 8.51], [-5.12, -3.622, 8.616], [-3.71, 3.246, 9.814], [-3.654, -0.619, 10.212], [-6.92, -1.058, 10.33], [-4.978, -2.489, 10.966], [-6.238, 1.098, 11.248], [-1.616, -0.075, 11.3], [-6.234, -4.212, 12.258], [-2.792, 1.75, 12.388], [-4.557, -1.337, 13.306], [-4.999, 1.063, 13.387], [-2.067, -1.298, 13.355], [-7.112, -3.105, 14.266], [-7.145, 0.391, 14.516], [-3.719, 1.154, 15.508], [-1.592, -0.118, 15.5], [-5.003, -2.505, 15.476], [-2.88, 3.367, 15.531], [-6.278, -0.628, 16.482], [-2.864, -1.896, 16.682], [-1.11, 1.068, 17.688], [-8.377, -1.29, 17.695], [-5.451, -3.631, 17.656]]}}, {"contact_face": "(01-12)", "contact_strains_percent": [-2.6, -3.2], "area_angstrom2": 48.6, "formula": "As36B37Rh11Se30", "electron_barrier_eV": 1.19, "hole_barrier_eV": 0.57, "interface_energy_J_per_m2": 1.32, "rough_electron_barriers_at_the_semiconductors_upper_and_lower_faces_from_the_field_in_its_middle_eV": [1.39, 0.99], "k_mesh": [4, 4, 1], "largest_force_eV_per_angstrom": 0.105, "relaxation_settled": true, "thickest_mixed_layer_angstrom": 0.0, "contact_atoms": 41, "contact_atoms_over_3.6_angstrom_from_the_semiconductors": 27, "structure_from_the_learned_potential": {"lattice_angstrom": [[3.384, 4.786, 0.0], [-6.769, 4.786, 0.0], [1.327, -2.466, 36.86]], "species": ["Se", "Se", "Rh", "Se", "Se", "Rh", "Se", "Rh", "Se", "Se", "Se", "As", "As", "B", "B", "As", "B", "B", "As", "As", "B", "B", "As", "As", "B", "As", "B", "As", "B", "B", "As", "B", "As", "B", "As", "B", "As", "B", "As", "B", "As", "B", "As", "B", "As", "B", "As", "B", "As", "B", "As", "B", "As", "B", "As", "B", "As", "B", "As", "B", "As", "B", "As", "B", "As", "B", "As", "B", "As", "B", "As", "B", "As", "As", "B", "As", "B", "As", "B", "B", "B", "As", "As", "B", "Se", "Se", "Se", "Rh", "Se", "Rh", "Se", "Se", "Rh", "Se", "Se", "Se", "Se", "Se", "Rh", "Rh", "Se", "Se", "Se", "Se", "Rh", "Se", "Se", "Se", "Se", "Rh", "Rh", "Se", "Se", "Se"], "cartesian_positions_angstrom": [[0.702, 6.347, -14.767], [-0.32, 1.379, -14.754], [-3.278, 6.279, -14.912], [-4.472, 4.424, -13.843], [2.176, 3.131, -13.559], [-2.98, 2.92, -12.667], [-0.895, 4.146, -12.486], [-6.617, 4.897, -12.583], [-1.638, 6.412, -12.154], [-4.855, 6.297, -11.78], [1.583, 5.891, -11.537], [-3.309, 8.495, -10.237], [-3.34, 3.486, -10.17], [-1.687, 7.182, -10.142], [1.713, 2.579, -10.122], [-0.08, 3.559, -10.045], [-1.667, 2.304, -9.934], [-3.385, 4.802, -8.53], [-1.721, 5.982, -8.486], [-5.058, 6.037, -8.486], [-6.721, 4.813, -8.471], [-0.032, 4.818, -8.428], [1.709, 5.925, -8.33], [-3.391, 3.59, -6.802], [-1.695, 7.174, -6.785], [-3.356, 8.387, -6.781], [1.711, 2.414, -6.774], [-0.012, 3.578, -6.757], [-1.699, 2.382, -6.713], [-3.387, 4.784, -5.091], [-1.692, 5.983, -5.085], [0.008, 0.005, -5.08], [-5.07, 5.993, -5.083], [-0.001, 4.789, -5.068], [-1.694, 1.193, -5.046], [-1.692, 7.18, -3.384], [-3.384, 3.59, -3.384], [-5.077, 7.18, -3.384], [-3.384, 8.376, -3.384], [-1.692, 2.393, -3.384], [0.0, 3.59, -3.384], [-3.384, 4.786, -1.692], [-1.692, 5.983, -1.692], [-6.769, 4.786, -1.692], [-5.077, 5.983, -1.692], [0.0, 4.786, -1.692], [-1.692, 1.197, -1.692], [-1.692, 7.18, 0.0], [-3.384, 3.59, 0.0], [1.692, 2.393, 0.0], [-3.384, 8.376, 0.0], [-1.692, 2.393, 0.0], [0.0, 3.59, 0.0], [-3.384, 4.786, 1.692], [-1.692, 5.983, 1.692], [0.0, 0.0, 1.692], [-5.077, 5.983, 1.692], [0.0, 4.786, 1.692], [1.692, 5.983, 1.692], [-1.692, 7.18, 3.384], [-3.384, 3.59, 3.384], [-5.077, 7.18, 3.384], [-3.384, 8.376, 3.384], [-1.692, 2.393, 3.384], [0.0, 3.59, 3.384], [-3.386, 4.777, 5.099], [-1.694, 5.984, 5.112], [0.009, 0.005, 5.056], [-5.072, 5.986, 5.042], [-0.01, 4.785, 5.074], [-1.697, 1.193, 5.092], [1.698, 2.422, 6.687], [-3.373, 8.378, 6.725], [-0.02, 3.58, 6.749], [-1.71, 2.395, 6.795], [-3.382, 3.569, 6.809], [-1.691, 7.164, 6.854], [-5.037, 5.99, 8.304], [-0.019, 0.107, 8.306], [0.022, 4.77, 8.418], [-3.386, 4.782, 8.479], [-1.734, 1.239, 8.53], [-1.69, 5.99, 8.628], [-4.929, 7.199, 9.92], [-3.541, 8.708, 10.064], [0.114, 3.51, 10.132], [-3.424, 3.894, 10.389], [-1.934, 7.221, 11.017], [-4.099, 6.052, 11.469], [1.508, 5.16, 11.396], [-0.613, 5.655, 12.361], [-0.557, 2.085, 12.462], [-1.816, 3.831, 13.559], [-2.322, 8.525, 13.31], [2.043, 3.821, 13.36], [0.221, 6.808, 14.446], [-3.186, 5.57, 14.617], [0.27, 1.486, 15.539], [-1.864, 7.418, 15.575], [1.518, 4.999, 15.566], [-0.564, 3.714, 15.635], [-3.914, 4.451, 16.597], [-3.971, 8.03, 16.698], [-1.361, 6.204, 17.721], [-5.26, 6.204, 17.734], [1.013, 6.216, 17.719], [-3.157, 9.168, 18.763], [0.176, 3.177, 18.896], [-3.171, 3.901, 19.837], [1.523, 5.004, 19.883], [-1.873, 7.393, 19.887], [-4.007, 6.117, 19.905], [-0.559, 2.072, 20.895], [-0.594, 5.596, 20.99]]}, "structure_relaxed_in_r2scan": {"lattice_angstrom": [[3.384, 4.786, 0.0], [-6.769, 4.786, 0.0], [1.378, -2.536, 36.93]], "species": ["Se", "Se", "Rh", "Se", "Se", "Rh", "Se", "Rh", "Se", "Se", "Se", "As", "As", "B", "B", "As", "B", "B", "As", "As", "B", "B", "As", "As", "B", "As", "B", "As", "B", "B", "As", "B", "As", "B", "As", "B", "As", "B", "As", "B", "As", "B", "As", "B", "As", "B", "As", "B", "As", "B", "As", "B", "As", "B", "As", "B", "As", "B", "As", "B", "As", "B", "As", "B", "As", "B", "As", "B", "As", "B", "As", "B", "As", "As", "B", "As", "B", "As", "B", "B", "B", "As", "As", "B", "Se", "Se", "Se", "Rh", "Se", "Rh", "Se", "Se", "Rh", "Se", "Se", "Se", "Se", "Se", "Rh", "Rh", "Se", "Se", "Se", "Se", "Rh", "Se", "Se", "Se", "Se", "Rh", "Rh", "Se", "Se", "Se"], "cartesian_positions_angstrom": [[0.624, 6.319, -14.818], [-0.369, 1.379, -14.776], [-3.338, 6.266, -14.952], [-4.521, 4.419, -13.859], [2.128, 3.093, -13.558], [-3.058, 2.889, -12.725], [-1.008, 4.148, -12.663], [-6.678, 4.871, -12.573], [-1.703, 6.395, -12.172], [-4.909, 6.276, -11.754], [1.524, 5.879, -11.534], [-3.304, 8.473, -10.236], [-3.35, 3.481, -10.202], [-1.675, 7.161, -10.122], [1.702, 2.576, -10.102], [-0.057, 3.597, -10.059], [-1.651, 2.331, -9.956], [-3.381, 4.784, -8.522], [-1.708, 5.97, -8.464], [-5.048, 6.024, -8.472], [-6.716, 4.806, -8.471], [-0.014, 4.808, -8.414], [1.719, 5.939, -8.339], [-3.388, 3.583, -6.798], [-1.695, 7.169, -6.773], [-3.355, 8.384, -6.778], [1.713, 2.411, -6.769], [-0.0, 3.581, -6.746], [-1.689, 2.387, -6.715], [-3.385, 4.781, -5.09], [-1.69, 5.981, -5.077], [0.008, 0.004, -5.08], [-5.067, 5.99, -5.08], [0.001, 4.787, -5.064], [-1.691, 1.196, -5.048], [-1.692, 7.18, -3.384], [-3.384, 3.59, -3.384], [-5.077, 7.18, -3.384], [-3.384, 8.376, -3.384], [-1.692, 2.393, -3.384], [0.0, 3.59, -3.384], [-3.384, 4.786, -1.692], [-1.692, 5.983, -1.692], [-6.769, 4.786, -1.692], [-5.077, 5.983, -1.692], [0.0, 4.786, -1.692], [-1.692, 1.197, -1.692], [-1.692, 7.18, 0.0], [-3.384, 3.59, 0.0], [1.692, 2.393, 0.0], [-3.384, 8.376, 0.0], [-1.692, 2.393, 0.0], [0.0, 3.59, 0.0], [-3.384, 4.786, 1.692], [-1.692, 5.983, 1.692], [0.0, 0.0, 1.692], [-5.077, 5.983, 1.692], [0.0, 4.786, 1.692], [1.692, 5.983, 1.692], [-1.692, 7.18, 3.384], [-3.384, 3.59, 3.384], [-5.077, 7.18, 3.384], [-3.384, 8.376, 3.384], [-1.692, 2.393, 3.384], [0.0, 3.59, 3.384], [-3.388, 4.783, 5.089], [-1.693, 5.984, 5.107], [0.008, 0.009, 5.054], [-5.07, 5.989, 5.041], [-0.005, 4.791, 5.063], [-1.695, 1.198, 5.083], [1.696, 2.434, 6.68], [-3.368, 8.391, 6.732], [-0.016, 3.604, 6.736], [-1.696, 2.396, 6.777], [-3.378, 3.569, 6.787], [-1.688, 7.164, 6.846], [-5.032, 6.003, 8.303], [-0.022, 0.122, 8.316], [0.058, 4.78, 8.419], [-3.387, 4.781, 8.464], [-1.732, 1.284, 8.54], [-1.675, 5.979, 8.618], [-4.924, 7.22, 9.908], [-3.533, 8.711, 10.078], [0.096, 3.52, 10.087], [-3.416, 3.848, 10.338], [-1.922, 7.189, 11.006], [-4.073, 6.021, 11.441], [1.508, 5.1, 11.48], [-0.66, 5.532, 12.358], [-0.544, 2.0, 12.566], [-1.816, 3.743, 13.65], [-2.305, 8.483, 13.357], [2.021, 3.795, 13.415], [0.195, 6.751, 14.445], [-3.199, 5.513, 14.646], [0.249, 1.43, 15.607], [-1.868, 7.357, 15.608], [1.522, 4.95, 15.64], [-0.543, 3.663, 15.712], [-3.931, 4.416, 16.616], [-3.983, 7.967, 16.764], [-1.376, 6.146, 17.741], [-5.27, 6.146, 17.788], [1.003, 6.167, 17.779], [-3.17, 9.104, 18.784], [0.16, 3.104, 18.933], [-3.206, 3.826, 19.868], [1.504, 4.945, 19.922], [-1.894, 7.327, 19.917], [-3.989, 6.04, 19.961], [-0.566, 2.01, 20.92], [-0.609, 5.516, 21.068]]}}], "notes_on_the_results": {"notes": ["in cells 1 and 2 the two interfaces together are rich in the semiconductor's anions, as the search could choose among a face's endings and add atoms; a real contact with fewer to draw on could have another barrier", "the search could add or remove atoms at the chemical potentials given, as if from a reservoir, and the interface energy includes what that gained; had the two crystals been their only source, with pure elements left over, the same cells would give 1.25 J/m², or less if those elements reacted in turn"]}, "run_times": ["structure search with the learned potential PET-MAD, 5 runs (96 to 114 atoms): 513 to 764 s each on 16 vCPUs (AMD EPYC).", "r²SCAN relaxation in our DFT code, 4 runs (96 to 114 atoms): 75 to 270 s each on 16 vCPUs (AMD EPYC, Intel Xeon).", "r²SCAN single point in our DFT code (113 atoms): 513 s on 16 vCPUs (Intel Xeon).", "r²SCAN single point in our DFT code, 3 runs (96 to 114 atoms): 73 to 394 s each on 16 vCPUs (AMD EPYC, Intel Xeon).", "structure search with the learned potential PET-MAD (112 atoms): 628 s on 16 vCPUs (Intel Xeon)."]}